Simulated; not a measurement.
{"formula": "YNiSi3", "space_group": "Cmmm", "property": "relaxed structure and ground state", "method": {"name": "LAK", "program": "VASP 6.6.1", "in_general": "The crystal is relaxed with density functional theory in VASP, a plane-wave PAW code, using LAK, a meta-GGA functional, with spin. DFT starts from a learned potential's guess (PET-MAD or PET-OMat) where that lies near the starting structure, and from the starting structure too where the guess goes far. A few collinear magnetic orders are tried wherever a moment survives, and the relaxation keeps the starting symmetry unless such an order lowers it. All this is at 0 K, for perfectly ordered crystals, without zero-point energy, spin–orbit coupling, a Hubbard U or long-range dispersion forces. VASP gives the energies, forces and stresses, and our own optimiser moves the atoms and the cell, with the stress corrected for the finite cutoff."}, "values": {"volume_Å3_per_atom": 16.51, "density_g_per_cm3": 4.66, "formation_energy_eV_per_atom": -0.558, "band_gap_eV": 0.0, "magnetic_order": "none"}, "structure": {"cell": {"a": 3.94, "b": 21.064, "c": 3.978}, "sites": [["Y", "4i", 0, 0.1688, 0], ["Ni", "4j", 0, 0.3903, 0.5], ["Si", "4i", 0, 0.4443, 0], ["Si", "4j", 0, 0.0557, 0.5], ["Si", "4j", 0, 0.2818, 0.5]], "relaxed_in": "LAK", "starting_structure": "a calculated one from the Materials Project", "before_relaxation": {"space_group": "Cmmm", "cell": {"a": 3.916, "b": 20.938, "c": 3.96}, "sites": [["Y", "4i", 0, 0.1688, 0], ["Ni", "4j", 0, 0.3902, 0.5], ["Si", "4i", 0, 0.4438, 0], ["Si", "4j", 0, 0.0562, 0.5], ["Si", "4j", 0, 0.2825, 0.5]]}}, "notes_on_the_results": {"notes": ["Relaxed YNiSi₃: space group Cmmm, 10 atoms in the primitive cell, 16.51 Å³ per atom, 4.66 g/cm³", "Neighbours: Y has 10 Si (4 at 2.99, 2 at 3.09 and 4 at 3.10 Å) and 4 Ni at 3.06 Å. Ni has 5 Si (2 at 2.27 and 3 at 2.29 Å) and 4 Y at 3.06 Å. Si1 has 2 Ni at 2.29 Å, 1 Si at 2.35 Å and 2 Y at 3.09 Å [4 more Si at 2.80 Å]. Si2 has 2 Ni at 2.27 Å, 1 Si at 2.35 Å and 2 Y at 3.10 Å [4 more Si at 2.80 Å]. Si3 has 1 Ni at 2.29 Å, 2 Si at 2.38 Å and 6 Y (4 at 2.99 and 2 at 3.10 Å). The shortest Y–Y distance is 3.94 Å and Ni–Ni 3.94 Å.", "Formation energy: −0.558 eV per atom, from hcp Y (space group P6_3/mmc, ferromagnetic in LAK, unlike the real metal), ferromagnetic fcc Ni (space group Fm-3m) and Si (space group Fd-3m).", "Magnetism: no moments. No lower state came from starting with parallel spins.", "Band gap (LAK): none, so it is a metal. The density of states at the Fermi level, averaged over about 0.1 eV, is 0.24 per eV per atom."]}, "run_times": {"this_calculation": ["VASP, LAK single point, 4 runs (10 atoms): from 3.4 min (30 k-points, spin-polarised, light settings) to 14 min (280 k-points) on 4 vCPUs (AMD EPYC), summing to 38 min.", "The learned potential PET-OMat, finite-difference Hessian to precondition DFT's relaxation, 2 runs (10 atoms): 9 to 11 s each on 4 vCPUs (AMD EPYC).", "VASP, LAK relaxation, 2 runs (10 atoms): 8.6 min (160 k-points, 5 steps) and 9.8 min (280 k-points, 3 steps) on 16 vCPUs.", "VASP, LAK single point with band energies (10 atoms, 280 k-points, bands at 150 k-points): 8.9 min on 16 vCPUs (AMD EPYC).", "Together these used 9.8 vCPU-hours."]}}